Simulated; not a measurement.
{"formula": "KMnSn2Cl8", "space_group": "P-1", "property": "magnetic ground state among collinear orders", "method": {"name": "r²SCAN+U+rVV10 (U = 1.7 eV on Mn)", "program": "dft", "known_error": "On oxides and halides with a U in our tests, it told rightly whether a magnet has a net moment or is an antiferromagnet in 158 of 184, missed measured ordered moments by 0.3 μB on average, and gave an order to 10 of 11 that really have none. Its competing phases and elements may have used any of our builds. Put on one zero, their energies agreed within 0.13 meV per atom in nine of ten, but about one magnetic run in fifty ended in another state."}, "notes": ["The moments are spins alone, and a site's is that within a sphere whose radius is about 0.4 of its atom's shortest bond.", "A label such as Cl1 counts that element's sites, in the structure's order.", "The values with spin–orbit coupling rest on a further run, with no atom moved and the spins started along c. All the others leave it out.", "In our tests on five chlorides and bromides, the gap in r²SCAN with a U was up to 1.5 eV too narrow."], "caution": "Some of these results are doubtful; see the notes after them.", "structure": {"cell": {"a": 6.486, "b": 6.311, "c": 8.209, "alpha": 87.25, "beta": 72.88, "gamma": 85.78}, "sites": [["K", "1a", 0, 0, 0], ["Mn", "1b", 0, 0, 0.5], ["Sn", "2i", 0.3831, 0.4582, 0.2651], ["Cl", "2i", 0.0796, 0.2874, 0.626], ["Cl", "2i", 0.2253, 0.7914, 0.6199], ["Cl", "2i", 0.2481, 0.5444, -0.0045], ["Cl", "2i", 0.3339, 0.0677, 0.2184]], "relaxed_in": "r²SCAN+U+rVV10 (U = 1.7 eV on Mn)", "starting_structure": "a calculated one from the Alexandria database"}, "values": {"magnetic_order": "ferromagnetic", "kind_of_order_is_decided_in_this_method": false, "net_moment_μB_per_formula_unit": 4.0, "magnetisation_T": 0.15, "site_moments_μB": {"Mn": 3.77, "Cl1": -0.04, "Cl2": -0.04, "Cl4": 0.04}, "with_spin_orbit": {"sizes_of_spin_moments_μB": {"Mn": 3.77}, "net_spin_moment_μB_per_formula_unit": 4.0}, "without_it_on_the_same_k_points": {"sizes_of_spin_moments_μB": {"Mn": 3.77}, "net_spin_moment_μB_per_formula_unit": 4.0}, "list_of_orders": [{"order": "spins opposed in none of the Mn–Mn pairs at 6.31 Å, none at 6.49 Å and all at 8.21 Å", "energy_meV_per_magnetic_atom": -0.1}, {"order": "parallel spins", "energy_meV_per_magnetic_atom": 0}, {"order": "spins opposed in none of the Mn–Mn pairs at 6.31 Å, all at 6.49 Å and all at 8.21 Å", "energy_meV_per_magnetic_atom": 1.0}, {"order": "spins opposed in none of the Mn–Mn pairs at 6.31 Å, all at 6.49 Å and none at 8.21 Å", "energy_meV_per_magnetic_atom": 1.1}, {"order": "spins opposed in all of the Mn–Mn pairs at 6.31 Å, all at 6.49 Å and none at 8.21 Å", "energy_meV_per_magnetic_atom": 1.9}]}, "ground_state": {"method": "r²SCAN+U+rVV10", "program": "dft", "energy_above_hull_meV_per_atom": 119}, "notes_on_the_results": {"notes": ["By their coarse meshes of k-points, the list's energies can be several meV off.", "The crystal's relaxation moved far from the starting structure.", "The magnetic order is undecided, since the lowest states are too close to rank with confidence. One of them has opposed spins and no net moment, and the values are for another.", "No state is clearly lower than this one, of those found from 12 collinear starts. The list's distances and energies, per Mn, are from rougher runs with fewer k-points, on the structure relaxed from parallel spins. With the full k-points, and relaxed only where that promised a gain, the best other state lies 0.1 meV per Mn lower. That is so slight that parallel spins are shown by convention. The gap depends on the order: in r²SCAN+U+rVV10 and on the same k-points, another state, with opposed spins and no net moment, has a gap that is 0.06 eV wider. In the rougher runs, an opposed order at +2.1 meV per Mn has a gap in r²SCAN+U+rVV10 that is 0.17 eV wider than parallel spins'. The list leaves out further states, from +2.1 up.", "The electrons with a U may settle in several states, and this is the lowest that a search found in this cell."]}}